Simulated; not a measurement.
{"formula": "NiSO4·H2O", "space_group": "C2/c", "property": "the elastic constants, and the bulk, shear and Young's moduli", "method": {"name": "small strains, starting from the crystal as relaxed in PBE", "program": "our DFT code", "run_in": "PBE", "as_run": ["Our DFT code strained the relaxed crystal, in PBE."], "by_quantity": ["bulk modulus: PBE, Hill's mean"], "in_general": "The cell is strained slightly along each independent direction, its atoms are relaxed, and the elastic constants are read from the stresses, in the ground state's own method and magnetic order. The moduli are Hill's means for a dense polycrystal at 0 K. They say how a perfect crystal gives at first, and nothing of when it yields or breaks. Our DFT code, VASP or ABINIT gives the forces and stresses, and our own scripts fit the constants to them. Outside our DFT code they also relax the atoms, and they correct VASP's stress for its cutoff."}, "notes": ["Our DFT code strained the relaxed crystal, in PBE."], "structure": {"cell": {"a": 6.771, "b": 7.833, "c": 7.508, "beta": 116.2}, "sites": [["Ni", "4c", 0.25, 0.25, 0], ["H", "8f", 0.0901, 0.0488, 0.7056], ["S", "4e", 0, 0.4149, 0.25], ["O", "4e", 0, 0.8763, 0.25], ["O", "8f", 0.0165, 0.3069, 0.0947], ["O", "8f", 0.2026, 0.4735, 0.8403]], "relaxed_in": "PBE", "starting_structure": "a measured one from the Crystallography Open Database"}, "values": {"bulk_modulus_in_GPa": 61, "shear_modulus_in_GPa": 33, "Young's_modulus_in_GPa": 84}, "notes_on_the_results": {"notes": ["Elastic constants in GPa (atoms relaxed under strains of about 1%, x along a and y in the plane of a and b): C₁₁ = 146, C₁₂ = 61.7, C₁₃ = 34.5, C₂₂ = 90.8, C₂₃ = 32.3, C₃₃ = 89.4, C₄₄ = 33.2, C₅₅ = 40.3, C₆₆ = 32.0, C₁₅ = −23.7, C₂₅ = −9.0, C₃₅ = −9.4, C₄₆ = 1.7.", "A polycrystal, by Hill's mean: bulk modulus 60.6 GPa, shear modulus 33.0 GPa, Young's modulus 83.9 GPa, Poisson's ratio 0.27."]}, "run_times": {"this_calculation": ["Our DFT code, PBE relaxation in a fixed cell for the elastic constants, 9 runs (36 atoms, 60 k-points, spin-polarised): from 17 s (5 steps) to 2.1 min (7 steps) on 16 vCPUs, summing to 6.3 min."]}}